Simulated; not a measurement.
{"formula": "Mg3(BO3)(OH)3", "space_group": "P6_3/m", "property": "Seebeck coefficient against doping and temperature", "of": {"carriers": "holes"}, "method": {"name": "Boltzmann equation at a constant relaxation time, on HSE06's bands with spin–orbit coupling, as our own script fitted them to its levels and r²SCAN's", "program": "The DFT code and BoltzTraP2 26.3.1", "known_error": "In our only tests with gaps over 1 eV in r²SCAN, on three oxides and TiCoSb, whose gaps reach 2.2 eV, it fell short of all 14 measured coefficients, typically by a third."}, "notes": ["BoltzTraP2 interpolated the bands from 67 k-points that symmetry leaves distinct, and misses further points near the edges by about 1 meV.", "Each mass is that of one parabolic band with as many holes and the same conductivity or Seebeck coefficient.", "The values without an axis are for grains of all orientations side by side.", "While one sign of carrier conducts, the coefficient depends on how the relaxation time changes with energy, and not on its length. The second set of values has scattering in proportion to the density of states, which in doped crystals missed measurements by more, nearly always falling short, and sometimes had the wrong sign.", "Doping only moves the Fermi level in the static crystal's bands, which is crude at 10²¹ per cm³. Phonon drag and polarons are left out, and whether the crystal can be so doped or so heated isn't calculated.", "The remaining notes are on the crystal's structure and ground state.", "The gap in r²SCAN is typically 20 to 30% too narrow, by our tests."], "caution": "Some of these results are doubtful; see the notes after them.", "structure": {"cell": {"a": 9.013, "c": 3.15}, "sites": [["Mg", "6h", 0.3767, 0.0336, 0.25], ["H", "6h", 0.1712, 0.1667, 0.25], ["B", "2c", "1/3", "2/3", 0.25], ["O", "6h", 0.1572, 0.6013, 0.25], ["O", "6h", 0.292, 0.2064, 0.25]], "relaxed_in": "r²SCAN", "starting_structure": "a calculated one from the Materials Project"}, "values": {"net_doping_per_cm3": [1e+18, 1e+19, 1e+20, 1e+21], "seebeck_coefficient_microvolt_per_K": {"300 K": [886, 688, 489, 291], "600 K": [911, 713, 514, 314], "900 K": [922, 724, 525, 325]}, "seebeck_coefficient_with_scattering_by_density_of_states_microvolt_per_K": {"300 K": [968, 769, 571, 373], "600 K": [976, 778, 580, 378], "900 K": [968, 770, 571, 370]}, "seebeck_coefficient_by_axis_microvolt_per_K": {"a": {"300 K": [902, 704, 505, 308], "600 K": [919, 721, 523, 322], "900 K": [918, 720, 521, 320]}, "c": {"300 K": [848, 649, 450, 249], "600 K": [880, 682, 484, 284], "900 K": [938, 740, 542, 346]}}, "conductivity_over_relaxation_time_1e18_per_ohm_m_s": {"300 K": [0.00087, 0.0087, 0.086, 0.86], "600 K": [0.0009, 0.009, 0.09, 0.9], "900 K": [0.0009, 0.009, 0.09, 0.9]}, "conductivity_over_relaxation_time_by_axis_1e18_per_ohm_m_s": {"a": {"300 K": [0.00092, 0.0092, 0.092, 0.92], "600 K": [0.0011, 0.011, 0.11, 1.1], "900 K": [0.0011, 0.011, 0.11, 1.1]}, "c": {"300 K": [0.00077, 0.0077, 0.076, 0.74], "600 K": [0.00057, 0.0057, 0.057, 0.56], "900 K": [0.00055, 0.0055, 0.055, 0.55]}}, "fermi_level_below_the_valence_band_top_eV": {"300 K": [-0.22, -0.16, -0.1, -0.04], "600 K": [-0.47, -0.35, -0.23, -0.1], "900 K": [-0.71, -0.54, -0.36, -0.17]}, "conductivity_mass_in_electron_masses": {"300 K": [33, 33, 33, 33], "600 K": [31, 31, 31, 31], "900 K": [31, 31, 31, 31]}, "seebeck_mass_in_electron_masses": {"300 K": [21, 21, 21, 20], "600 K": [13, 13, 13, 12], "900 K": [9.2, 9.2, 9.2, 8.9]}, "highest_power_factor_over_relaxation_time_1e10_W_per_m_K2_s": {"300 K": 7.3, "600 K": 8.9, "900 K": 9.5}, "doping_at_that_power_factor_per_cm3": {"300 K": 1e+21, "600 K": 1e+21, "900 K": 1e+21}, "seebeck_coefficient_at_that_power_factor_microvolt_per_K": {"300 K": 291, "600 K": 314, "900 K": 325}, "gap_of_these_bands_eV": 5.3}, "ground_state": {"method": "r²SCAN", "program": "dft", "energy_above_hull_meV_per_atom": 11, "magnetic_order": "none"}, "notes_on_the_results": {"notes": ["The holes are so heavy that they may hop rather than move in bands, which the calculation assumes.", "The bands are r²SCAN's, corrected by a fit to HSE06's own levels at 38 k-points. Near the edges the fit misses a point that is left out of it by about 3 meV, on average.", "The bands have a gap of 5.30 eV, against a gap of 4.11 eV in r²SCAN with spin–orbit coupling.", "Within 0.3 eV of their top, the valence bands have maxima at Γ (one valley), at H (one valley, 0.03 eV lower), at K (2 valleys, 0.21 eV lower) and at M (3 valleys, 0.29 eV lower). Valleys with a barrier of under 15 meV between them count as one.", "The highest power factor is sought among the dopings of 10¹⁷ to 10²¹ per cm³ that give the coefficient the carriers' own sign, and leave the Fermi level within 0.5 eV of the gap. At 300, 600 and 900 K it is still rising at one of those limits."]}, "run_times": {"this_property": ["r²SCAN+SOC single point with band energies, 4 runs (26 atoms, 63 k-points): from 11 s (bands at 8 k-points) to 23 s (bands at 28 k-points) on 16 vCPUs (Intel Xeon), summing to 75 s.", "Gaussian-process model of a hybrid's correction to the bands, 3 runs: 1 to 2 s each on 4 vCPUs (AMD EPYC), summing to 4 s.", "HSE06+SOC single point with band energies, 3 runs (26 atoms, 24 k-points, light settings): from 3.3 min (bands at 9 k-points) to 4.5 min (bands at 12 k-points) on 16 vCPUs (Intel Xeon), summing to 12 min.", "BoltzTraP2, band interpolation and Boltzmann transport (26 atoms, 15 bands, 67 irreducible k-points): 4 s on 4 vCPUs (AMD EPYC).", "BoltzTraP2, band interpolation and search for valleys (26 atoms, 15 bands, 67 irreducible k-points): 2 s on 4 vCPUs (AMD EPYC).", "Together these used 3.6 vCPU-hours."]}}